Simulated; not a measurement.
{"formula": "Ba2NpTiO6", "space_group": "Fm-3m", "property": "effective masses", "method": {"name": "r²SCAN without spin–orbit coupling or phonons, as the bare bands' conductivity masses, averaged over each edge's carriers at 300 K", "program": "The DFT code and BoltzTraP2 26.3.1"}, "notes": ["The distance to the next band is the least at one k-point, among the states within 0.1 eV of the edge.", "The masses are averaged over magnetic domains.", "The moments are held in their order, which a real crystal may have lost at 300 K. Another order, even of nearly the same energy, can halve or double a heavy mass.", "In reality an actinide's 5f bands are much changed by spin–orbit coupling and by correlation, which are left out, so the figures for any edge that is made of them are only a rough guide.", "The remaining notes are on the crystal's structure and ground state.", "A partly filled 5f shell has several states in r²SCAN, and a calculation can end in one that is up to 0.1 eV per atom above the lowest, with another gap and another ranking of the magnetic orders.", "The ground state's moments on neptunium are the spins alone, without the orbital moments that spin–orbit coupling brings. The real moments on neptunium, and their order, may be quite different, or they may vanish.", "r²SCAN puts the filled 5f levels of neptunium too high and the empty ones too low, so the real gap may be much wider than r²SCAN's, as it was by 1.5 to 2 eV in our tests of three dioxides.", "With spin–orbit coupling a gap in r²SCAN is usually too narrow, so it needn't be nearer the real one than the gap without.", "r²SCAN can choose the wrong magnetic order, or give one to a crystal that really has none."], "caution": "Some of these results are doubtful; see the notes after them.", "structure": {"cell": {"a": 8.401}, "sites": [["Ba", "8c", 0.25, 0.25, 0.25], ["Np", "4a", 0, 0, 0], ["Ti", "4b", 0.5, 0.5, 0.5], ["O", "24e", 0.2641, 0, 0]], "relaxed_in": "r²SCAN", "starting_structure": "a calculated one from the Open Quantum Materials Database"}, "values": {"electron_mass_mₑ": 1.7, "electron_density_of_states_mass_mₑ": 6.0, "effective_density_of_conduction_states_at_300_K_per_cm3": 3.7e+20, "distance_to_the_next_conduction_band_of_its_spin_eV": 0.0, "hole_mass_mₑ": 5.6, "hole_density_of_states_mass_mₑ": 8.2, "effective_density_of_valence_states_at_300_K_per_cm3": 5.9e+20, "distance_to_the_next_valence_band_of_its_spin_eV": 0.05}, "ground_state": {"method": "r²SCAN", "program": "dft", "energy_above_hull_meV_per_atom": 13, "magnetic_order": "antiferromagnetic"}, "notes_on_the_results": {"notes": ["The gap of these bands, 1.29 eV, is well under HSE06's, 2.80, so their edges may be other states than the real ones, or have other shapes.", "The magnetic cell is twice as large as the crystal's primitive cell. That folds the bands, so the next band can be the same one, brought from another wavevector."], "on_the_method": {"known_error": "We have no test on magnets or on bands as narrow as its holes', whose masses depend strongly on the functional, and whose real carriers often hop as small polarons."}}, "run_times": {"this_property": ["r²SCAN single point with band energies, 7 runs (20 atoms, 256 k-points, spin-polarised): from 2.5 min (bands at 57 k-points) to 6.5 min (bands at 292 k-points) on 16 vCPUs (Intel Xeon), summing to 31 min.", "BoltzTraP2, band interpolation and Boltzmann transport (20 atoms, 20 bands, 646 irreducible k-points): 37 s on 4 vCPUs (AMD EPYC).", "Together these used 8.3 vCPU-hours."]}}